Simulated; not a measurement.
{"formula": "K3PaO4", "space_group": "Cmmm", "property": "relaxed structure and formation energy", "method": {"name": "r²SCAN", "program": "dft", "known_error": "On compounds of Pa to Cm in our tests, with or without rVV10, it missed over 50 measured formation enthalpies by 0.07 to 0.08 eV per atom and 147 volumes by 2.2% on average. Its competing phases and elements may have used any of our builds. Put on one zero, their energies agreed within 0.13 meV per atom in nine of ten, but about one magnetic run in fifty ended in another state."}, "notes": ["A learned potential took the relaxation's first steps, and DFT finished it. No distortion of lower symmetry was looked for, except any that an order of spins or orbitals brings, so the crystal may be unstable against one.", "The values with spin–orbit coupling rest on a further run, with no atom moved. All the others leave it out. With Pa to Cm we haven't tested the coupling's effect on the formation energy against measurement, and it can differ much between functionals and between programs.", "The hull is built from a list of measured and predicted phases of these elements, in the same method. Most of those were relaxed by a learned potential and then loosely by DFT, which in a few left the potential's cell as it was.", "In our tests the cohesive energies of Th to Cm missed by up to 1 eV per atom.", "A label such as K1 counts that element's sites, in the structure's order.", "The formation energy is relative to bcc K, tetragonal Pa and O₂ molecules.", "Few compounds of Pa have been made, so a missing competing phase is likelier than usual.", "Protactinium has no stable isotope, so this crystal is radioactive.", "Where empty 5f levels set the gap, that in r²SCAN can be far narrower than a hybrid functional's, and we haven't tested it against measurement.", "With spin–orbit coupling a gap in r²SCAN is usually too narrow, so it needn't be nearer the real one than the gap without."], "values": {"formation_energy_eV_per_atom": -2.664, "energy_above_hull_meV_per_atom": 27, "cohesive_energy_eV_per_atom": 5.2, "band_gap_eV": 3.44, "gap_is_direct": false, "least_direct_gap_eV": 3.53, "density_g_per_cm3": 4.71, "volume_Å3_per_atom": 18.16, "magnetic_order": "none", "formation_energy_with_spin_orbit_eV_per_atom": -2.675, "band_gap_with_spin_orbit_eV": 3.29, "least_direct_gap_with_spin_orbit_eV": 3.38, "dimensions_of_bonding": 3, "is_polar": false, "nearest_neighbours_Å": {"Pa–O": 2.03, "K–O": 2.68}, "neighbours": {"K1": "6 O (4 at 2.88 and 2 at 3.38 Å) [KO₆ octahedron, uneven bonds, angles 78 to 102°]", "K2": "6 O (4 at 2.68 and 2 at 2.74 Å)", "Pa": "6 O (2 at 2.03 and 4 at 2.33 Å, the nearest two 180° apart) [PaO₆ octahedron, uneven bonds, angles 78 to 102°]", "O1": "2 Pa at 2.33 Å (102° apart) and 4 K (2 at 2.74 and 2 at 2.88 Å)", "O2": "1 Pa at 2.03 Å and 5 K (4 at 2.68 and 1 at 3.38 Å)"}, "shortest_distances_of_other_pairs_Å": {"K–K": 3.63, "Pa–Pa": 3.63, "K–Pa": 3.7}, "lowest_mixture_of_other_formulas": [{"formula": "K5PaO5", "space_group": "C2/m", "share_of_atoms": 0.688, "formation_energy_eV_per_atom": -2.278, "structure_is_from": "Alexandria"}, {"formula": "KPaO3", "space_group": "Pm-3m", "share_of_atoms": 0.312, "formation_energy_eV_per_atom": -3.368, "structure_is_from": "the Materials Project"}], "energy_above_that_mixture_meV_per_atom": -45}, "structure": {"cell": {"a": 7.395, "b": 10.836, "c": 3.627}, "sites": [["K", "2a", 0, 0, 0], ["K", "4f", 0.25, 0.25, 0.5], ["Pa", "2b", 0.5, 0, 0], ["O", "4h", 0.302, 0, 0.5], ["O", "4i", 0, 0.3124, 0]], "relaxed_in": "r²SCAN", "before_relaxation": {"source": "a calculated one from the Alexandria database", "space_group": "Cmmm", "cell": {"a": 7.45, "b": 11.037, "c": 3.653}, "sites": [["K", "2a", 0, 0, 0], ["K", "4f", 0.25, 0.25, 0.5], ["Pa", "2b", 0.5, 0, 0], ["O", "4h", 0.303, 0, 0.5], ["O", "4i", 0, 0.3145, 0]]}}, "notes_on_the_results": {"notes": ["Through its 6 O, Pa shares edges with 2 Pa. That count leaves out K.", "The crystal lies 27 meV per atom above another structure of this formula, one built by analogy with a form of K₃SbO₄, in space group P2/c. That structure has a formation energy of −2.691 eV per atom and 18.3 Å³ per atom, and is listed with 16 atoms in its primitive cell. On its own mesh of k-points, that structure's gap is 3.7 eV in r²SCAN.", "The relaxed crystal is itself among the listed phases, one from Alexandria.", "No moments survive from a start with parallel spins.", "The band gap is indirect, from Γ to the zone-boundary point k = (0, 1, 0). The least direct gap lies at a point near k = (0.42, 0, 0). Here k is in the reciprocal axes of the conventional cell."]}, "run_times": {"relaxation_and_ground_state": ["The learned potential PET-MAD, first guess at the structure, which DFT may not use (8 atoms): 14 s on 4 vCPUs (AMD EPYC).", "r²SCAN single point, 2 runs (8 atoms): 10 s (72 k-points, spin-polarised) and 19 s (250 k-points) on 4 vCPUs (Intel Xeon).", "r²SCAN relaxation (8 atoms, 72 k-points, 7 steps): 21 s on 4 vCPUs (Intel Xeon 6975P-C).", "r²SCAN single point with band energies, 3 runs (8 atoms, 72 k-points): from 5 s (bands at 7 k-points) to 10 s (bands at 89 k-points) on 4 vCPUs, summing to 22 s.", "r²SCAN single point (8 atoms, 54 k-points): 5 s on 4 vCPUs (Intel Xeon).", "r²SCAN+SOC single point with band energies (8 atoms, 54 k-points, bands at 12 k-points): 11 s on 4 vCPUs (AMD EPYC).", "r²SCAN+SOC single point with band energies (8 atoms, 54 k-points, with a search for the band edges over many further k-points): 6 s on 16 vCPUs (AMD EPYC).", "Together these used 8.4 vCPU-minutes."]}}